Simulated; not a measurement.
{"formula": "Cs2SrCu2Cl6", "space_group": "C2/m", "property": "band gap", "method": {"name": "HSE06, without phonons or spin–orbit coupling, but for the values that name the coupling", "program": "dft"}, "notes": ["Coordinates of k are in the reciprocal axes of the conventional cell.", "The remaining notes are on the crystal's structure and ground state.", "r²SCAN binds monovalent Cu in halides too weakly against divalent Cu and the metal, by 0.3 to 0.5 eV for each Cu atom in our tests against measurement. So it makes the real CuCl, CuBr and CuI unstable, and halides with less Cu too stable."], "structure": {"cell": {"a": 13.102, "b": 7.546, "c": 7.766, "beta": 121.26}, "sites": [["Cs", "4i", 0.234, 0, 0.7169], ["Sr", "2a", 0, 0, 0], ["Cu", "4i", 0.4465, 0, 0.3037], ["Cl", "4i", 0.2524, 0, 0.1945], ["Cl", "8j", 0.0354, 0.2509, 0.298]], "relaxed_in": "r²SCAN+rVV10", "starting_structure": "a calculated one from the Alexandria database"}, "values": {"band_gap_eV": 4.23, "gap_type": "indirect", "valence_top_at": "zone-boundary point k = (0, 0, 0.5)", "conduction_bottom_at": "Γ", "least_direct_gap_eV": 4.3, "least_direct_gap_at": "Γ", "band_gap_with_spin_orbit_eV": 4.19}, "ground_state": {"method": "r²SCAN+rVV10", "program": "dft", "energy_above_hull_meV_per_atom": 48, "band_gap_eV": 2.84, "magnetic_order": "none"}, "notes_on_the_results": {"notes": ["The gap with spin–orbit coupling is HSE06's, less the 0.04 eV that the coupling takes from the gap in r²SCAN on this structure."], "on_the_method": {"known_error": "In our tests on ten ionic halides to which it gave 4 to 6 eV, HSE06 was 1.1 to 2.6 eV narrower than the measured band gap."}}, "run_times": {"this_property": ["HSE06 single point with band energies (11 atoms, 3×3×3 k-mesh, bands at 6 k-points): 21 s on 16 vCPUs (Intel Xeon).", "r²SCAN single point, 2 runs (11 atoms): 12 s (3×3×3 k-mesh) and 26 s (120 k-points) on 4 vCPUs (Intel Xeon).", "r²SCAN single point with band energies (11 atoms, 3×3×3 k-mesh, bands at 92 k-points): 14 s on 16 vCPUs (Intel Xeon).", "r²SCAN single point with band energies (11 atoms, 3×3×3 k-mesh, bands at 30 k-points): 20 s on 4 vCPUs (Intel Xeon).", "r²SCAN+SOC single point with band energies (11 atoms, 3×3×3 k-mesh, with a search for the band edges over many further k-points): 20 s on 16 vCPUs (Intel Xeon).", "Together these used 19 vCPU-minutes.", "Of these, the runs added for a study of the band edges with spin–orbit coupling (methods run: r²SCAN, r²SCAN+SOC) used 13 vCPU-minutes.", "A calculation may also rest on runs that weren't added for it."]}}